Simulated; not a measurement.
{"formula": "Sm2Ti2O5S2", "space_group": "I4/mmm", "property": "point defect", "of": {"defect": "Sm vacancy"}, "method": {"name": "r²SCAN supercell at one k-point, searched from several starting structures in PBEsol, corrected for its size, and set against HSE06's band edges", "program": "VASP 6.6.1, with our DFT code for the band edges and the permittivity, and pydefect 0.10.1 for the correction"}, "notes": ["Charges from +1 to −3 were calculated, in a supercell of 99 atoms whose images lie 11.4 Å apart. There, at one mean-value k-point, away from Γ, VASP relaxed 27 defect structures with PBEsol, and then, with r²SCAN, the best at each charge that the defect held. A relaxation stops, often at its first step in the second functional, once it is predicted to gain under 4 meV more in the first or 8 meV in the second, and that gain is counted. One that runs out of steps may have up to 50 meV left. The size correction (after Kumagai and Oba) uses a static permittivity of 24 to 59 by axis.", "Aligned by the mean electrostatic potential, HSE06's valence-band top lies 0.36 eV below r²SCAN's, and its conduction-band bottom 0.46 eV above r²SCAN's, whose gap is 1.15 eV with the supercell's settings. The 4f electrons of Sm are held in the core, so any band edge, level or trapping that they would bring is left out. Unless it is said below, a deep level stays put while those edges move, so its depth changes by that edge's shift.", "The competing phases have Sm only as trivalent, so a real phase with another valence could raise the defect's least cost.", "At a charge of −1 or above, the vacancy's holes can bond the anions around it in many ways. So further starting structures brought those anions together, or moved one towards the empty site. The most promising new structures, if any, were also relaxed in r²SCAN, and count where it finds them clearly lower. A still lower one isn't ruled out.", "Only the nearest neighbours are listed, so longer bonds may be left out.", "The remaining notes are on the crystal's structure and ground state.", "Sm is calculated as trivalent, with its 4f electrons held in the core, so their moment and levels are left out. Its PAW file is pslibrary's, regenerated with an added f projector that was set by agreement with VASP.", "Sm's empty 4f level may really lie below the conduction band, and narrow the gap.", "The gap in r²SCAN is typically 20 to 30% too narrow, by our tests."], "structure": {"cell": {"a": 3.816, "c": 23.136}, "sites": [["Sm", "4e", 0, 0, 0.3344], ["Ti", "4e", 0, 0, 0.0776], ["O", "2a", 0, 0, 0], ["O", "8g", 0, 0.5, 0.0972], ["S", "4e", 0, 0, 0.2038]], "relaxed_in": "r²SCAN", "starting_structure": "a measured one from the Crystallography Open Database"}, "values": {"host_band_gap_eV": 1.98, "stable_charges": [1, -3], "further_charges_may_be_stable": true, "transition_levels": [{"charges": "+1/-3", "above_valence_band_eV": 0.85, "below_conduction_band_eV": 1.13}], "formation_energy_with_fermi_level_at_valence_band_top_eV": {"+1": 2.17, "-1": 4.19, "-3": 5.56}, "formation_energy_with_fermi_level_in_mid_gap_eV": 2.6, "growth_for_these_energies": {"favours_the_defect": "most", "chemical_potentials_from_elements_at_0_K_eV": {"Sm": -6.36}, "in_equilibrium_with": ["elemental S", "solid TiO₂ from the Materials Project", "solid Sm₂Ti₄O₁₁ (structure by analogy)"]}, "opposite_growth": {"chemical_potentials_from_elements_at_0_K_eV": {"Sm": -3.32}, "in_equilibrium_with": ["solid Sm₂O₂S from the Materials Project", "solid Sm₃Ti₄O₁₂ (structure by analogy)", "solid Sm₄Ti₄O₉S₄ from the Materials Project"], "adds_to_formation_energy_eV": 3.04}}, "ground_state": {"method": "r²SCAN", "program": "our DFT code", "energy_above_hull_meV_per_atom": 0, "magnetic_order_without_4f_moments": "none"}, "notes_on_the_results": {"notes": ["The level (+1/−3) is where those two charges cross, but the charge 0 may be stable between them, since its electron might trap itself in so polar a crystal, and no distortion that would trap it was calculated. Whatever that state's energy, the charges +1 and −1 cross 1.01 eV above the valence-band top and 0.96 eV below the conduction-band bottom, so the donor level is at least that deep. The charge of −3 may not be stable at all, since the state at a charge of 0 may lie lower.", "At a charge of −3, its 4 nearest O (at first 2.48 Å away) move about 0.2 Å outwards, and its 5 nearest S (at first 2.84 to 3.02 Å away) move by under 0.05 Å on average. At a charge of +1, one S atom nearby moves 2.2 Å towards the site, and then has 2 S at 2.10 Å.", "At a charge of −1 it or the atoms near it can rearrange, but the best such structure that was found misses being stable by 0.32 eV where it comes nearest: its 4 nearest O (at first 2.48 Å away) move about 0.2 Å outwards, and its 5 nearest S (at first 2.84 to 3.02 Å away) move by up to 0.5 Å inwards, and two S have formed a bond of 2.10 Å.", "The following capture's numbers are only for information, and aren't settled, since one of its two states is never stable. At a charge of −2 the defect can capture an electron from the conduction-band bottom, which frees 1.47 eV. The atoms then move, by 2.1 amu^½ Å in mass-weighted distance, and give 0.49 eV to phonons, so the emission peaks at 0.98 eV. Of that relaxation, 0.20 eV is the correction for the cell's size, mostly for the ions' polarisation beyond it. The motion and its forces are only those within the cell. By the forces that set off that motion, the phonons' mean energy is 38 meV, and so the Huang–Rhys factor is 13. That makes the band 0.32 eV wide at half its height in the cold, and 0.41 eV at 300 K. The two states' parabolas cross 0.49 eV up, which is the classical barrier to capture without light. Any error in HSE06's gap passes into these energies. This capture is at the level (−2/−3), 0.51 eV above the valence-band top and 1.47 eV below the conduction-band bottom. That isn't among the levels above, since the state at a charge of −2 misses being stable by 0.34 eV where it comes nearest. In that state the hole traps itself. 49% of its orbital is on one S, with 10% on another S nearby. The first S's bond to Ti, of 2.76 Å, lengthens by 0.27 Å, and its 4 bonds to Sm, of 2.79 to 3.08 Å, change by between −0.12 and +0.12 Å. The S moves 0.20 Å relative to those neighbours.", "These further numbers aren't settled. By r²SCAN's own states, at +1, −1 and −3, without the trapped one, (+1/−3) lies 0.85 eV above the valence-band top. With a calculated band mass of 0.88 free-electron masses, a hydrogen-like model would bind the electron at a charge of 0 by under 0.01 eV.", "With the Fermi level at the valence-band top, the formation energy is 5.05 eV at a charge of −2. By these runs that charge is never stable.", "O₂ is taken as no richer than at 1000 K and 1 bar, and all else is at 0 K. With the Fermi level less than 0.12 eV below the conduction-band bottom its energy is below zero, so it would form until it had pushed the Fermi level back."], "on_the_method": {"known_error": "This sort of defect wasn't checked systematically, but donors' levels deeper than 0.1 eV were 0.4 eV from measured ones on average, and anion vacancies' 0.6 eV; formation energies were 0.5 eV off for Schottky and Frenkel pairs, nearly all in halides, and a like calculation of neutral oxygen vacancies was 0.8 eV off."}}, "run_times": {"this_property": ["Our DFT code, r²SCAN single point (11 atoms, 49 k-points): 6 s on 4 vCPUs (AMD EPYC).", "Our DFT code, HSE06 single point with band energies (11 atoms, 147 k-points, bands at 1 k-point): 1.9 min on 16 vCPUs (AMD EPYC).", "Our DFT code, r²SCAN single point with band energies (11 atoms, 144 k-points, bands at 4 k-points): 11 s on 4 vCPUs (AMD EPYC).", "Our DFT code, r²SCAN DFPT Γ-point phonons, permittivity and Born charges with their ground state (11 atoms, 128 k-points, 512-point k-mesh for the field's response in a reduced basis, 1,536-point k-mesh for the sum of the electric susceptibility): 7.8 min on 16 vCPUs (AMD EPYC).", "pydefect, finite-size charge corrections, 40 runs: 2 to 7 s each on 4 vCPUs (Intel Xeon), summing to 1.7 min.", "Its runs, timed or not, include those on the perfect crystal, and any on an element, but not those behind its hull of competing phases."]}}